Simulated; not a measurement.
{"formula": "RbSH", "space_group": "P2_1/m", "property": "spin–orbit splittings at the band edges", "method": {"name": "r²SCAN with spin–orbit coupling", "program": "dft", "known_error": "In our tests on 11 semiconductors with no atom heavier than tellurium, r²SCAN's split-off energies were typically 5% under the measured ones (in Carrier and Wei, arXiv:cond-mat/0403409), while its gaps are usually too narrow, and its spin splittings have had only one test against measurement (Sakano et al., arXiv:1205.3005)."}, "notes": ["The bands, and so the gap, were made self-consistent with spin–orbit coupling, with no atom moved.", "The crystal has an inversion, which with time reversal keeps every level twofold, so no band's spins are split.", "The remaining notes are on the crystal's structure and ground state.", "A real form can lie above another if it is made at high pressure or temperature. DFT can also misrank two forms, as r²SCAN puts rutile above anatase, and hcp Co above bcc.", "The gap in r²SCAN+rVV10 is typically 20 to 30% too narrow, by our tests."], "structure": {"cell": {"a": 4.498, "b": 5.12, "c": 6.825, "beta": 102.24}, "sites": [["Rb", "2e", 0.2329, 0.25, 0.2619], ["H", "2e", 0.5278, 0.25, 0.8985], ["S", "2e", 0.2644, 0.25, 0.761]], "relaxed_in": "r²SCAN+rVV10", "starting_structure": "a calculated one from the Materials Project"}, "values": {"r²SCAN_gap_without_the_coupling_eV": 3.75, "r²SCAN_gap_with_the_coupling_eV": 3.73, "valence_top_at": "Γ", "conduction_bottom_at": "Γ", "valence_spin_splitting_meV": 0, "valence_spin_splitting_coefficient_α_eV_Å": 0, "conduction_spin_splitting_meV": 0, "conduction_spin_splitting_coefficient_α_eV_Å": 0}, "ground_state": {"method": "r²SCAN+rVV10", "program": "dft", "energy_above_hull_meV_per_atom": 13, "magnetic_order": "none"}, "notes_on_the_results": {"notes": ["Without the coupling, neither edge is a threefold level that lies clear of the other bands, so no split-off energy is given.", "The remaining notes are on the crystal's structure and ground state.", "The crystal lies 13 meV per atom above another structure of this formula, one built by analogy with a form of CsHS, in space group I4/m."]}, "run_times": {"this_property": ["r²SCAN single point, 2 runs (6 atoms): 7 s (60 k-points) and 8 s (270 k-points) on 4 vCPUs (AMD EPYC).", "r²SCAN single point with band energies, 2 runs (6 atoms, 60 k-points): 6 s (bands at 5 k-points) and 12 s (bands at 134 k-points) on 4 vCPUs (AMD EPYC).", "r²SCAN+SOC single point with band energies (6 atoms, 60 k-points, with a search for the band edges over many further k-points): 7 s on 16 vCPUs (AMD EPYC).", "Together these used 4.1 vCPU-minutes."]}}